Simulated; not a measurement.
{"formula": "CsUO2(SeO3)Cl", "space_group": "P2_1/c", "property": "surface energy and band edges", "of": {"face": "(0 1 1)", "termination": "Cl, with O at 1.29 Å beneath it as cut"}, "method": {"name": "r²SCAN on a slab, with HSE06 for the band edges that are marked so", "program": "dft", "known_error": "In our tests on ten faces, ionisation energies were on average 0.4 eV off in HSE06 and 0.8 in r²SCAN, and up to 1.1 and 1.7 too low (MgO), and seven faces' affinities 0.3 and 0.4 eV off on average, and up to 0.9 and 1.2; the surface energy is untested."}, "notes": ["The band edges are the crystal's own, and leave out the face's states in the gap.", "The cut isn't flat, but goes round some atoms.", "The cut breaks 5.9 Cs–Cl (3.49 to 3.65 Å) and 3.9 Cs–O (3.12 to 3.43 Å) bonds per nm², for the two new faces together.", "The slab is bare and stoichiometric. A learned potential (PET-OMat) chose its cut and starting positions, from which r²SCAN relaxed it, with its middle held. A reconstruction may have been missed.", "The remaining notes are on the crystal's structure and ground state.", "Where empty 5f levels set the gap, that in r²SCAN can be far narrower than a hybrid functional's, and we haven't tested it against measurement.", "With spin–orbit coupling a gap in r²SCAN is usually too narrow, so it needn't be nearer the real one than the gap without."], "caution": "Some of these results are doubtful; see the notes after them.", "structure": {"cell": {"a": 6.58, "b": 11.068, "c": 12.471, "beta": 119.07}, "sites": [["Cs", "4e", 0.0838, 0.003, 0.3147], ["U", "4e", 0.4105, 0.1659, 0.0537], ["Se", "4e", 0.1889, 0.6634, 0.5326], ["Cl", "4e", 0.3633, 0.1069, 0.617], ["O", "4e", 0.0887, 0.1327, 0.0787], ["O", "4e", 0.211, 0.1989, 0.8959], ["O", "4e", 0.2817, 0.7337, 0.966], ["O", "4e", 0.3354, 0.5453, 0.5096], ["O", "4e", 0.3945, 0.6331, 0.2892]], "relaxed_in": "r²SCAN", "starting_structure": "a measured one from the Crystallography Open Database", "slab": {"atoms": 108, "thickness_A": 23.3, "surface_cell": {"a": 6.58, "b": 15.54, "gamma": 88.1}}}, "values": {"surface_energy_J_per_m2": 0.12, "ionisation_energy_eV": 7.33, "electron_affinity_eV": 4.88, "ionisation_energy_hse06_eV": 8.1, "electron_affinity_hse06_eV": 3.99, "gap_at_face_eV": 2.2, "filled_surface_states_above_valence_top_eV": 0.24, "tensile_surface_stress_averaged_over_directions_N_per_m": 0.0, "outer_atoms_move_out_from_slab_middle_A": {"Cl": -0.1}}, "ground_state": {"method": "r²SCAN", "program": "dft", "energy_above_hull_meV_per_atom": 0, "magnetic_order": "none"}, "notes_on_the_results": {"notes": ["The face is weakly bound and r²SCAN lacks long-range dispersion forces, so its surface energy may be too low.", "The band edges in HSE06 rest on its gap for the crystal, of 4.10 eV. Spin–orbit coupling, which is left out, may narrow this gap, as it does those of UO₃'s forms by 0.4 to 1.0 eV (Wei et al., 2025). Without it, HSE06's gaps for four of those are 0.3 to 1.3 eV wider than the measured ones. A uranyl group also absorbs light from about 2.5 eV (Skrodzki et al., 2018, Sci. Rep. 8, 11629), by an excitation within the group, which a band gap leaves out.", "The values leave out spin–orbit coupling, which takes the crystal's gap from 2.45 to 2.18 eV, and can move both band edges.", "The remaining notes are on the crystal's structure and ground state.", "The ground state's band edges weren't searched for again with spin–orbit coupling, so its gap with that may be too wide."]}, "run_times": {"this_property": ["The learned potential PET-OMat, first guess at the structure, which DFT may not use (36 atoms): 17 s on 4 vCPUs (AMD EPYC).", "The learned potential PET-OMat, screening and relaxations of candidate slabs, 4 runs: from 13 s (at most 200 atoms) to 17 min (at most 128 atoms, 13 faces) on 16 vCPUs (AMD EPYC), summing to 23 min.", "r²SCAN relaxation in a fixed cell, 8 runs (6 k-points, cell with vacuum): from 48 s (36 atoms, 7 steps) to 1.8 min (72 atoms, 12 steps) on 16 vCPUs, summing to 9.5 min.", "r²SCAN single point, 13 runs: from 11 s (36 atoms, 24 k-points) to 2.7 min (108 atoms, 8 k-points, cell with vacuum) on 16 vCPUs, summing to 8.8 min.", "r²SCAN single point, 2 runs (36 atoms, 4 k-points, cell with vacuum): 82 to 91 s each on 4 vCPUs (Intel Xeon).", "r²SCAN single point with band energies, 4 runs (8 k-points, cell with vacuum): from 52 s to 3.2 min (both of those: 72 atoms, bands at 17 k-points) on 16 vCPUs, summing to 8.5 min.", "r²SCAN single point with band energies, 2 runs (36 atoms, bands at 1 k-point): 20 s (8 k-points) and 22 s (12 k-points) on 4 vCPUs (AMD EPYC).", "HSE06 single point with band energies (36 atoms, 12 k-points, bands at 1 k-point): 5.1 min on 32 vCPUs (Intel Xeon).", "HSE06 single point (72 atoms, 2 k-points, cell with vacuum): 80 min on 32 vCPUs (Intel Xeon).", "HSE06 single point, 3 runs (36 atoms, 4 k-points, cell with vacuum): 8.6 to 27 min each on 16 vCPUs, summing to 57 min.", "Together these used 74 vCPU-hours.", "These runs were for 4 cuts of its faces together."]}}